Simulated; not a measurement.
{"material": "Hf0.5Zr0.5O2 with Ti on 6.25% of the cation sites, as a (001) film at +1% biaxial strain", "series": ["Hf0.5Zr0.5O2 with 2 X on cation sites, in a cell of 32 formula units, as a (001) film at +1% strain: the element X changes", "Hf0.5Zr0.5O2 with 2 Ti on cation sites, in a cell of 32 formula units, as a (001) film: the strain changes", "Fluorite oxides with 2 Ti on cation sites, in a cell of 32 formula units, as a (001) film at +1% strain: the host changes"], "method": "Plane-wave PAW DFT in our DFT code, with static nuclei, in a neutral periodic cell of 32 formula units, Hf15Zr15Ti2O64. Structures were searched with the learned potential PET-MAD, which also proposed the steps, and relaxed on r²SCAN+rVV10's forces at the k-point (¼, ¼, ¼). Values in r²SCAN, PBEsol and LDA are each relaxed again in that functional, on its own lattice, and HSE06's are single points on the r²SCAN+rVV10 structures. Energies, gaps and charges are taken on four k-points that include Γ, after a search for lower electronic states, which also tries spin in the main method, and in the others if the gap is narrow. A gap is between the last filled and the first empty level there, a defect's included. The smooth cutoff is centred at 570 eV, or 510 eV in HSE06. The film is a bulk cell with no surfaces, whose plane is held at this strain from the same composition's stress-free polar phase (positive is tensile). It can stretch and shear out of that plane. The polar phase's long axis is a, its polar and spacer layers alternate along b, and its polar axis is c. Space groups are those of the pure oxides. The starting state was tested for a plateau by relaxing its atoms further, towards 0.001 eV/Å, and then its cell if they moved, and any fall of over 0.5 meV per formula unit was kept. The reversed states and any minimum on a route weren't tested so. The cations are in one fixed quasi-random arrangement. Coordinations are Hoppe's effective ones, with their weighted bond lengths. The dopants' and vacancies' sites aren't searched again in the reversed state, so it can differ in energy. Uniform reversal is a climbing elastic band on which the rows of anions along c are held in step, as is the ions' net shift along a and b. The atoms are otherwise free. A barrier is its top over the starting state. That top wasn't tested for a second unstable direction, so a lower way may lie beside it. The polarisation is half the charge that a reversal moves along c, by Berry phases. Those phases, and the images' and the reversed state's energies, are at (¼, ¼, ¼). The steepest slope is the field along c at which the band's own path would run downhill throughout. Nothing is relaxed in a field, so it only estimates the intrinsic coercive field. Real films switch by nuclei and moving walls, at lower fields. The free path holds no atoms, and its barrier depends on the cell's size. It was searched with PET-MAD, on which its way between the saddles rests. The other methods have only the saddle that is highest in the main one.", "known_errors": ["The checks against measurements give mean differences, for r²SCAN+rVV10 unless another method is named. Our marks were set beforehand. A value's is in brackets, and changes between compositions or stresses have to be within 50% of their size, with 80% going the right way.", "The polarisation by the tetragonal route, against spontaneous ones inferred from Y-doped HfO2 films: 12% off on 3 values (mark 20%). This met our marks.", "That polarisation, against √3 times the remanent one of (111) HfO2 films with Ce, Y or Zr: 2.1 times as large on 5 values (mark 20%); the changes are 46% off; 2 of 2 go the right way. This missed our marks. A remanent value counts only the part of a film that is polar and switches.", "The steepest slope of a uniform reversal's energy against its polarisation, on the route where it's least, against the coercive fields along c of (111) HfO2 films with Ce, Y or Zr: 7.7 times as large on 5 values (mark 50%). This missed our marks. Films switch by nuclei and moving walls.", "Barriers have no measured values. Other dopants weren't checked, nor the effects of vacancies or strain.", "VASP's r²SCAN+rVV10 differs by 4% on 22 barriers (of 74 meV per formula unit on average).", "In undoped crystals, on 24 barriers (of 106 meV per formula unit on average), the differences from the RPA are 5% for r²SCAN+rVV10, 7% for r²SCAN, 5% for PBEsol, 9% for LDA and 12% for HSE06.", "The free path is searched twice, the second time harder, and the lower sound one is kept. ", "Our DFT code warns that the Berry phases' mesh is coarse, but 2×2×4 k-points changed 15 polarisations by 0.3% at most.", "Another quasi-random arrangement of the dopants changed 48 uniform barriers by 11% on average, and 37 meV per formula unit at most."], "doubts": ["Some of these results are doubtful; see the notes after them."], "starting_state": {"r²SCAN+rVV10": {"a_b_c_A": [5.295, 5.069, 5.024], "angles_deg": [90.2, 90.0, 90.0], "volume_per_cation_site_A3": 33.72, "by_element": {"Ti": {"coordination": 5.5, "bond_A": 1.993, "bader_charge_e": 2.36}, "Hf": {"coordination": 6.7, "bond_A": 2.134, "bader_charge_e": 2.73}, "Zr": {"coordination": 6.7, "bond_A": 2.148, "bader_charge_e": 2.69}, "O": {"coordination": 3.3, "bond_A": 2.129, "bader_charge_e": -1.34}}, "mean_anion_shifts_from_fluorite_A": {"tetragonal_along_a": 0.375, "polar_along_c": 0.264, "antipolar_along_c": 0.271}, "mean_stress_in_the_plane_GPa": 3.9}, "gap_eV": {"r²SCAN+rVV10": 3.4, "HSE06": 4.68}}, "uniform_reversal": {"by the tetragonal structure": {"motion": "The threefold oxygens go back through their fluorite sites, and the same layers end polar.", "barrier_meV_per_formula_unit": null, "polarisation_uC_per_cm2": {"r²SCAN+rVV10": 48.5, "r²SCAN": 45.1, "PBEsol": 49.5, "LDA": 53.6}, "reversed_state's_energy_meV_per_formula_unit": {"r²SCAN+rVV10": 2.6, "r²SCAN": 3.0, "PBEsol": 2.2, "LDA": 2.1}, "no_field": "The r²SCAN+rVV10 band left this route.", "r²SCAN+rVV10": {"tetragonal_minimum": "a distorted one, in which only 43% of the Hf and Zr that could have eight bonds keep them", "note": "A structure on the way lies below both polar states, so they're only metastable against it.", "anions'_mean_travel_against_the_cations_A": 0.532, "effective_charge_of_an_anion_over_that_travel_e": -1.92, "images": {"charge_switched_uC_per_cm2": [0.0, 4.8, 10.4, 16.0, 22.1, 22.1, 28.5, 37.6, 43.7, 46.0, 47.5, 47.8, 48.3, 48.8, 49.0, 48.8, 47.9, 47.3, 47.2, 47.1, 47.3, 47.7, 47.9, 48.1, 47.8, 50.4, 55.5, 61.6, 67.2, 72.9, 78.2, 80.9, 83.6, 86.3, 90.6, 94.3, 97.0], "energy_meV_per_formula_unit": [0.0, 5.2, 15.4, 23.9, 30.1, 30.0, 28.0, 16.8, -5.3, -19.2, -13.6, -0.6, 15.3, 28.6, 34.0, 34.0, 35.7, 38.5, 40.3, 40.4, 34.3, 19.7, 3.0, -13.6, -21.7, -12.9, 8.7, 25.1, 28.4, 20.9, 10.1, 14.5, 21.1, 23.5, 18.8, 8.6, 2.6], "largest_force_left_eV_per_A": 0.08}}, "top": {"r²SCAN+rVV10": {"a_b_c_A": [5.295, 5.069, 5.064], "angles_deg": [90.0, 85.2, 90.0], "volume_per_cation_site_A3": 33.86, "by_element": {"Ti": {"coordination": 4.1, "bond_A": 1.88, "bader_charge_e": 2.33}, "Hf": {"coordination": 6.2, "bond_A": 2.113, "bader_charge_e": 2.73}, "Zr": {"coordination": 6.3, "bond_A": 2.132, "bader_charge_e": 2.69}, "O": {"coordination": 3.1, "bond_A": 2.107, "bader_charge_e": -1.34}}, "mean_anion_shifts_from_fluorite_A": {"tetragonal_along_a": 0.343, "polar_along_c": 0.006, "antipolar_along_c": -0.082}, "mean_stress_in_the_plane_GPa": 0.5}, "gap_eV": {"r²SCAN+rVV10": 3.75, "HSE06": 5.03}}}, "with the layers changing roles": {"motion": "The spacer layers turn polar as the polar ones turn into spacers. Halfway is the Pbcn structure, or the tetragonal one where the antipolar shift vanishes.", "barrier_meV_per_formula_unit": {"r²SCAN+rVV10": 32.1, "r²SCAN": 21.0, "PBEsol": 27.6, "LDA": 38.7, "HSE06": 18.1}, "HSE06_along_the_band": {"about": "The r²SCAN+rVV10 top is image 5, where the start is 0. HSE06 was run on each inner image whose r²SCAN+rVV10 energy over the start is positive and exceeds 80% of HSE06's at that top, and its highest counts as its top. Its own path wasn't relaxed.", "energy_by_image_meV_per_formula_unit": {"2": 9.0, "3": 15.8, "4": 18.1, "5": 16.6, "6": 12.4, "7": 3.8, "13": -9.8, "14": 1.4, "15": 1.6, "18": 4.4, "19": 8.6, "20": 7.0}}, "polarisation_uC_per_cm2": {"r²SCAN+rVV10": 48.1, "r²SCAN": 44.6, "PBEsol": 49.1, "LDA": 53.5}, "steepest_slope_as_a_field_there_and_back_MV_per_cm": {"r²SCAN+rVV10": [22.9, 22.5], "r²SCAN": [24.1, 24.8], "PBEsol": [24.6, 24.4], "LDA": [25.5, 25.1]}, "reversed_state's_energy_meV_per_formula_unit": {"r²SCAN+rVV10": -0.1, "r²SCAN": -0.1, "PBEsol": -0.2, "LDA": -0.1}, "antipolar_shift_near_halfway_A": {"r²SCAN+rVV10": 0.25, "r²SCAN": 0.26, "PBEsol": 0.25, "LDA": 0.24}, "r²SCAN+rVV10": {"note": "A structure on the way lies below both polar states, so they're only metastable against it.", "anions'_mean_travel_against_the_cations_A": 0.528, "effective_charge_of_an_anion_over_that_travel_e": -1.92, "images": {"charge_switched_uC_per_cm2": [0.0, 4.1, 9.0, 14.3, 19.4, 23.1, 28.2, 32.6, 37.7, 42.4, 46.0, 50.3, 54.0, 58.9, 64.2, 69.5, 74.3, 78.3, 80.5, 84.2, 88.3, 92.4, 96.2], "energy_meV_per_formula_unit": [0.0, 5.2, 16.3, 26.6, 31.8, 32.2, 31.4, 25.7, 13.1, -5.1, -22.6, -22.2, -4.0, 14.1, 22.4, 19.0, 11.6, 10.3, 15.8, 18.2, 14.0, 5.3, -0.1], "largest_force_left_eV_per_A": 0.07}}, "top": {"r²SCAN+rVV10": {"a_b_c_A": [5.295, 5.069, 5.083], "angles_deg": [90.3, 86.0, 90.0], "volume_per_cation_site_A3": 34.02, "by_element": {"Ti": {"coordination": 5.4, "bond_A": 1.969, "bader_charge_e": 2.36}, "Hf": {"coordination": 6.3, "bond_A": 2.114, "bader_charge_e": 2.73}, "Zr": {"coordination": 6.5, "bond_A": 2.132, "bader_charge_e": 2.69}, "O": {"coordination": 3.2, "bond_A": 2.113, "bader_charge_e": -1.34}}, "mean_anion_shifts_from_fluorite_A": {"tetragonal_along_a": 0.382, "polar_along_c": 0.137, "antipolar_along_c": 0.227}, "mean_stress_in_the_plane_GPa": 0.1}, "gap_eV": {"r²SCAN+rVV10": 3.09, "HSE06": 4.36}}}, "across the cation planes": {"motion": "The threefold oxygens go on through a plane of cations, by the Pbcm structure. That moves charge the opposite way to the other two routes.", "barrier_meV_per_formula_unit": {"r²SCAN+rVV10": 144.0, "r²SCAN": 163.0, "PBEsol": 145.8, "LDA": 136.2, "HSE06": 180.7}, "polarisation_uC_per_cm2": {"r²SCAN+rVV10": 71.2, "r²SCAN": 74.1, "PBEsol": 70.5, "LDA": 68.3}, "steepest_slope_as_a_field_there_and_back_MV_per_cm": {"r²SCAN+rVV10": [14.6, 14.7], "r²SCAN": [15.5, 15.6], "PBEsol": [15.1, 15.2], "LDA": [15.1, 15.3]}, "reversed_state's_energy_meV_per_formula_unit": {"r²SCAN+rVV10": 0.6, "r²SCAN": 0.8, "PBEsol": 0.4, "LDA": 0.2}, "r²SCAN+rVV10": {"anions'_mean_travel_against_the_cations_A": 0.728, "effective_charge_of_an_anion_over_that_travel_e": -2.06, "images": {"charge_switched_uC_per_cm2": [0.0, 8.8, 19.5, 33.4, 51.6, 71.4, 90.9, 108.8, 122.8, 133.6, 142.5], "energy_meV_per_formula_unit": [0.0, 8.6, 35.4, 77.9, 123.8, 143.9, 124.4, 79.2, 36.0, 9.1, 0.6], "largest_force_left_eV_per_A": 0.04}}, "top": {"r²SCAN+rVV10": {"a_b_c_A": [5.295, 5.069, 4.881], "angles_deg": [90.2, 90.0, 90.0], "volume_per_cation_site_A3": 32.75, "by_element": {"Ti": {"coordination": 5.5, "bond_A": 1.992, "bader_charge_e": 2.34}, "Hf": {"coordination": 6.3, "bond_A": 2.131, "bader_charge_e": 2.72}, "Zr": {"coordination": 6.3, "bond_A": 2.146, "bader_charge_e": 2.68}, "O": {"coordination": 3.1, "bond_A": 2.114, "bader_charge_e": -1.34}}, "mean_anion_shifts_from_fluorite_A": {"tetragonal_along_a": 0.367, "polar_along_c": 0.611, "antipolar_along_c": 0.612}, "mean_stress_in_the_plane_GPa": 5.7}, "gap_eV": {"r²SCAN+rVV10": 3.38, "HSE06": 4.64}}}}, "easiest_uniform_route": {"r²SCAN+rVV10": "with the layers changing roles", "r²SCAN": "with the layers changing roles", "PBEsol": "with the layers changing roles", "LDA": "with the layers changing roles", "HSE06": "with the layers changing roles"}, "lowest_free_path_found": {"search": "PET-MAD relaxed 14 paths, towards 3 reversed states. The one that was kept, by its r²SCAN+rVV10 top, began as the route with the layers changing roles, taken as a moving front. It has 3 high summits in PET-MAD, of which r²SCAN+rVV10 refined 1.", "barrier_meV_per_formula_unit": {"r²SCAN+rVV10": 28.7, "r²SCAN": 8.9, "PBEsol": 14.2, "LDA": 36.3, "HSE06": 10.9}, "PET-MAD": {"deepest_well_on_the_way_under_both_polar_states_meV_per_formula_unit": 32}, "r²SCAN+rVV10": {"barrier_eV_per_cell": 0.92, "barrier_over_the_lowest_uniform_one": 0.89, "rows_of_oxygen_at_the_top": {"under a fifth of the way": 4, "on their way": 12, "over four fifths of the way": 0}}, "top": {"r²SCAN+rVV10": {"a_b_c_A": [5.295, 5.069, 5.095], "angles_deg": [90.5, 85.5, 90.0], "volume_per_cation_site_A3": 34.08, "by_element": {"Ti": {"coordination": 5.2, "bond_A": 1.951, "bader_charge_e": 2.36}, "Hf": {"coordination": 6.2, "bond_A": 2.107, "bader_charge_e": 2.73}, "Zr": {"coordination": 6.5, "bond_A": 2.131, "bader_charge_e": 2.69}, "O": {"coordination": 3.2, "bond_A": 2.109, "bader_charge_e": -1.34}}, "mean_anion_shifts_from_fluorite_A": {"tetragonal_along_a": 0.389, "polar_along_c": 0.115, "antipolar_along_c": 0.228}, "mean_stress_in_the_plane_GPa": -0.6}, "gap_eV": {"r²SCAN+rVV10": 3.43, "HSE06": 4.71}}}, "changes": {"from": "Hf0.5Zr0.5O2 with Ti on 6.25% of the cation sites, as a (001) film at 0% biaxial strain", "the barrier to uniform reversal with the layers changing roles, in meV per formula unit": "Not compared, as the two cases' bands pass by different structures halfway.", "the barrier to uniform reversal across the cation planes, in meV per formula unit": {"r²SCAN+rVV10": 6.0, "r²SCAN": 10.6, "PBEsol": 5.2, "LDA": 0.1, "HSE06": 11.7, "methods_agree_on_the_sign": "too close to tell"}, "the barrier on the lowest free path found, in meV per formula unit": {"r²SCAN+rVV10": -4.8, "r²SCAN": -26.3, "PBEsol": -15.9, "LDA": 4.4, "HSE06": -26.6, "methods_agree_on_the_sign": "no", "note": "The two paths lead to different reversed states, by different routes, which the methods can rank differently."}, "the polarisation that reverses by the tetragonal structure, in μC/cm²": {"r²SCAN+rVV10": -5.0, "r²SCAN": -5.4, "PBEsol": -4.8, "LDA": -3.7, "methods_agree_on_the_sign": "yes"}, "the polarisation that reverses across the cation planes, in μC/cm²": {"r²SCAN+rVV10": 2.8, "r²SCAN": 3.4, "PBEsol": 2.6, "LDA": 1.3, "methods_agree_on_the_sign": "yes"}}, "r²SCAN+rVV10_structure_at_the_top_with_the_layers_changing_roles": {"cell_A": [[10.591, 0.0, 0.0], [0.0, 10.138, 0.0], [0.702, -0.057, 10.141]], "fractional_positions": {"Ti": "0.0276 0.9901 0.0081; 0.2411 0.5109 0.2631", "Hf": "0.0155 0.0019 0.5089; 0.9706 0.2392 0.7509; 0.0135 0.5034 0.5062; 0.9961 0.7368 0.2538; 0.2645 0.2484 0.5078; 0.2642 0.7447 0.5034; 0.4960 0.2402 0.2578; 0.4704 0.2407 0.7546; 0.5189 0.4931 0.0199; 0.5176 0.4998 0.5098; 0.4941 0.7351 0.2523; 0.7197 0.0145 0.7514; 0.7673 0.2599 0.0167; 0.7665 0.2467 0.5066; 0.7660 0.7657 0.0223", "Zr": "0.9949 0.2304 0.2503; 0.0199 0.4871 0.0213; 0.9745 0.7414 0.7554; 0.2430 0.0130 0.2545; 0.2244 0.0134 0.7536; 0.2661 0.2689 0.0271; 0.2224 0.5136 0.7508; 0.2638 0.7581 0.0212; 0.5136 0.9908 0.0190; 0.5126 0.0023 0.5067; 0.4721 0.7388 0.7518; 0.7459 0.0114 0.2519; 0.7465 0.5126 0.2550; 0.7251 0.5148 0.7540; 0.7654 0.7504 0.5078", "O": "0.1449 0.1283 0.1257; 0.1141 0.1393 0.3811; 0.1313 0.1459 0.6307; 0.0624 0.1106 0.8766; 0.1105 0.3808 0.1686; 0.1888 0.4083 0.4162; 0.0684 0.4015 0.6678; 0.1778 0.3977 0.9169; 0.1519 0.6224 0.1350; 0.1139 0.6361 0.3770; 0.1310 0.6447 0.6256; 0.0733 0.6222 0.8774; 0.1027 0.8819 0.1593; 0.1839 0.9023 0.4193; 0.0680 0.9038 0.6705; 0.1763 0.9009 0.9200; 0.3951 0.1284 0.1281; 0.3631 0.1132 0.3778; 0.3809 0.1121 0.6267; 0.3158 0.1424 0.8732; 0.3535 0.3801 0.1779; 0.4360 0.3450 0.4249; 0.3196 0.3528 0.6681; 0.4276 0.3570 0.9222; 0.3998 0.6273 0.1186; 0.3566 0.6094 0.3665; 0.3817 0.6099 0.6201; 0.3211 0.6363 0.8693; 0.3566 0.8696 0.1667; 0.4340 0.8425 0.4202; 0.3176 0.8518 0.6657; 0.4231 0.8571 0.9166; 0.6462 0.1326 0.1252; 0.6131 0.1384 0.3760; 0.6312 0.1452 0.6257; 0.5668 0.1161 0.8702; 0.6058 0.3853 0.1668; 0.6857 0.4023 0.4205; 0.5690 0.4016 0.6714; 0.6797 0.3994 0.9199; 0.6476 0.6316 0.1258; 0.6104 0.6349 0.3758; 0.6329 0.6422 0.6256; 0.5716 0.6181 0.8720; 0.6036 0.8841 0.1658; 0.6841 0.9054 0.4222; 0.5683 0.9021 0.6699; 0.6781 0.9004 0.9190; 0.9001 0.1060 0.1170; 0.8635 0.1133 0.3738; 0.8816 0.1098 0.6227; 0.8153 0.1431 0.8633; 0.8577 0.3602 0.1664; 0.9366 0.3466 0.4192; 0.8208 0.3518 0.6674; 0.9286 0.3542 0.9175; 0.8976 0.6171 0.1264; 0.8650 0.6121 0.3790; 0.8841 0.6106 0.6280; 0.8222 0.6434 0.8725; 0.8463 0.8520 0.1800; 0.9373 0.8487 0.4184; 0.8205 0.8548 0.6679; 0.9303 0.8669 0.9278"}}, "notes_on_the_results": {"doubts": ["In r²SCAN+rVV10 the band by the tetragonal structure falls into another phase, and has its top between two forms of that, so its top (40.2 meV per formula unit) isn't counted as this route's barrier, and nor are the other methods'.", "In PET-MAD the free path passes through a structure 32 meV per formula unit below both polar states. The barrier that is given counts from the start, and the climb out of that structure is larger.", "On the free path HSE06 has only a point at the r²SCAN+rVV10 top, and is much lower there. Its own top may lie elsewhere on that path and be higher."]}, "run_times": ["tighter r²SCAN+rVV10 relaxations of the phases in our DFT code, 6 runs (96 atoms): 65 to 765 s each on 8 vCPUs (AMD EPYC, Intel Xeon).", "one route's r²SCAN+rVV10 relaxations and elastic bands in our DFT code, with starts and steps from PET-MAD, 4 runs (96 atoms): 814 to 5,305 s each on 8 vCPUs (AMD EPYC, Intel Xeon).", "a search for paths with PET-MAD, and its r²SCAN+rVV10 saddles in our DFT code, 2 runs (96 atoms): 2,097 to 2,126 s each on 16 vCPUs (Intel Xeon).", "r²SCAN+rVV10 single points in our DFT code, with a search for lower electronic states and Bader charges (96 atoms): 2,734 s on 8 vCPUs (Intel Xeon).", "the phases, bands and saddle relaxed again in r²SCAN, in our DFT code, with steps from PET-MAD (96 atoms): 5,941 s on 8 vCPUs (Intel Xeon).", "tighter r²SCAN relaxations of the phases in our DFT code (96 atoms): 234 s on 8 vCPUs (Intel Xeon).", "r²SCAN single points in our DFT code, with a search for lower electronic states (96 atoms): 1,137 s on 8 vCPUs (Intel Xeon).", "the phases, bands and saddle relaxed again in PBEsol, in our DFT code, with steps from PET-MAD (96 atoms): 5,848 s on 8 vCPUs (Intel Xeon).", "tighter PBEsol relaxations of the phases in our DFT code (96 atoms): 116 s on 8 vCPUs (AMD EPYC).", "PBEsol single points in our DFT code, with a search for lower electronic states (96 atoms): 438 s on 8 vCPUs (Intel Xeon).", "the phases, bands and saddle relaxed again in LDA, in our DFT code, with steps from PET-MAD (96 atoms): 9,362 s on 8 vCPUs (Intel Xeon).", "tighter LDA relaxations of the phases in our DFT code (96 atoms): 329 s on 8 vCPUs (Intel Xeon).", "LDA single points in our DFT code, with a search for lower electronic states (96 atoms): 219 s on 8 vCPUs (Intel Xeon).", "HSE06 single points in our DFT code, with a search for lower electronic states (96 atoms): 2,387 s on 16 vCPUs (AMD EPYC).", "r²SCAN+rVV10 single points in our DFT code, with a search for lower electronic states and Berry phases (96 atoms): 6,891 s on 8 vCPUs (Intel Xeon).", "r²SCAN single points in our DFT code, with a search for lower electronic states and Berry phases (96 atoms): 5,511 s on 8 vCPUs (Intel Xeon).", "PBEsol single points in our DFT code, with a search for lower electronic states and Berry phases (96 atoms): 1,318 s on 8 vCPUs (Intel Xeon).", "LDA single points in our DFT code, with a search for lower electronic states and Berry phases (96 atoms): 2,925 s on 8 vCPUs (Intel Xeon).", "HSE06 single points in our DFT code, with a search for lower electronic states (96 atoms): 98 s on one H100."]}